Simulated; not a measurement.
{"formula": "ZrCoAl", "space_group": "Pnma", "property": "orbital make-up of the electronic states", "method": {"name": "r²SCAN, with Löwdin's projections of the states", "program": "our DFT code", "known_error": "In our tests on 61 crystals, our DFT code and VASP agreed within 0.05 eV on a centre and 1 point on a share nine times in ten, but another choice of orbitals often changes a share by 10 to 60% of itself, and typically moves a centre by 0.1 eV, or by 0.3 for an early metal's d and 0.7 for a metal's p."}, "notes": ["Our DFT code projects the states on free atoms' orbitals, made orthogonal by Löwdin's method, and our own script averages over energy, so counts and shares are approximate.", "A shell's centre is the mean energy of the middle 80% of its filled states, over all its element's atoms, and its marks are the means around their 10% and 90% points. Its count includes its share of the bonds, so a formally empty shell has one too.", "Energies are from the Fermi level, and states are counted down to −12 eV, or −17 for Zr 4d and Al 3p. A shell may have gaps between its marks, so its centre is a mean and needn't be a level. Weight in a distant band can pull a mark far out, and the centre too.", "Densities of states are of both spins, and are converged to about 5%, except beside narrow peaks and in dips. Those at the Fermi level are averaged over about 0.1 eV, so beside a steep edge they take in its tail.", "The rest of the states lies in shells that aren't named, such as most elements' outer s, or in no orbital, as between the atoms. Most metals' empty p shells aren't projected on, so their neighbours' counts and shares take in part of that weight.", "The remaining notes are on the crystal's structure and ground state.", "r²SCAN puts the magnetic metals Cr, Fe and Co too low in energy beside many of their compounds, so one that has been made can seem unstable, most of all where that element is among its competing phases."], "values": {"filled_shells": {"Zr 4d": {"electrons_per_atom": 3.1, "centre_eV": -2.36, "lower_mark_eV": -4.9, "upper_mark_eV": -0.6}, "Co 3d": {"electrons_per_atom": 8.0, "centre_eV": -1.82, "lower_mark_eV": -3.0, "upper_mark_eV": -0.9}, "Al 3p": {"electrons_per_atom": 2.4, "centre_eV": -3.11, "lower_mark_eV": -6.1, "upper_mark_eV": -0.7}}, "states_at_the_fermi_level_per_eV_per_atom": 0.65, "mean_states_per_eV_per_atom_in_ranges_from_the_fermi_level": {"−1.5 to 0 eV": 0.95, "−0.3 to 0 eV": 0.48, "0 to 0.3 eV": 0.75, "0 to 1.5 eV": 0.79}, "shares_at_the_fermi_level_percent": {"Zr 4d": 38, "Co 3d": 33, "Al 3p": 18, "the rest": 11}, "states_at_the_fermi_level_per_eV_per_atom_of_its_element": {"Zr 4d": 0.75, "Co 3d": 0.65, "Al 3p": 0.35}}, "structure": {"cell": {"a": 6.229, "b": 4.078, "c": 7.368}, "sites": [["Zr", "4c", 0.029, 0.25, 0.1759], ["Co", "4c", 0.2478, 0.25, 0.8847], ["Al", "4c", 0.1393, 0.25, 0.5606]], "relaxed_in": "r²SCAN", "starting_structure": "a calculated one from the Open Quantum Materials Database"}, "ground_state": {"method": "r²SCAN", "program": "our DFT code", "energy_above_hull_meV_per_atom": 43, "magnetic_order": "none"}, "notes_on_the_results": {"notes": ["Within 1.5 eV of the Fermi level the density of states, per eV and atom and averaged over about 0.1 eV, is highest (2.24) at the lower end of that range. Within 1.5 eV of the Fermi level it is lowest (0.37) at −0.25 eV.", "The remaining notes are on the crystal's structure and ground state.", "Another structure of this formula, one built by analogy with a form of ZrCoGa, in space group P-62m, lies 32 meV per atom below the crystal."]}, "run_times": {"this_property": ["Our DFT code, r²SCAN single point with density of states (12 atoms, 270 k-points, 1,584-point k-mesh for the density of states): 28 s on 16 vCPUs (AMD EPYC)."]}}